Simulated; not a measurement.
{"formula": "Sr2CaCu2O4Cl2", "space_group": "I4/mmm", "property": "refractive index and optical absorption", "method": {"name": "r²SCAN by independent particles, moved to HSE06's gap, without excitons, local fields, phonons or spin–orbit coupling", "program": "dft", "known_error": "We have no test on magnets, and in our tests on 54 other crystals with direct gaps over 1.2 eV, it missed the refractive index measured below the gap by 3% on average."}, "notes": ["The onsets share the error of HSE06's gap. In our tests on nine magnetic oxides of copper, HSE06's gap was always wider than the measured one, by 1.4 eV on average.", "The remaining notes are on the crystal's structure and ground state.", "r²SCAN can choose the wrong magnetic order, or give one to a crystal that really has none."], "caution": "Some of these results are doubtful; see the notes after them.", "structure": {"cell": {"a": 3.9, "c": 22.29}, "sites": [["Sr", "4e", 0, 0, 0.1466], ["Ca", "2a", 0, 0, 0], ["Cu", "4e", 0, 0, 0.4329], ["O", "8g", 0, 0.5, 0.0703], ["Cl", "4e", 0, 0, 0.2994]], "relaxed_in": "r²SCAN", "starting_structure": "a calculated one from the Open Quantum Materials Database"}, "values": {"refractive_index_at_long_wavelengths": 2.12, "electronic_permittivity": 4.49, "refractive_index_at_589_nm": 2.26, "refractive_index_at_589_nm_by_polarisation": {"across c": 2.44, "along c": 1.87}, "birefringence_at_long_wavelengths": 0.403, "birefringence_at_589_nm": 0.568, "abbe_number": null, "onset_of_direct_absorption_at_1_per_μm_eV": 3.47, "onset_above_band_gap_eV": 0.93, "onset_of_direct_absorption_at_10_per_μm_eV": 3.47, "direct_absorption_at_589_nm_per_μm": 0, "efficiency_of_an_ideal_solar_cell_0.5_μm_thick_by_direct_absorption_percent": 1.0}, "ground_state": {"method": "r²SCAN", "program": "dft", "energy_above_hull_meV_per_atom": 4, "magnetic_order": "antiferromagnetic"}, "notes_on_the_results": {"notes": ["Every transition is moved up by 2.23 eV, which makes the least direct gap 3.47 eV, as in HSE06. The band gap in HSE06 is 2.54 eV, and without phonons nothing is absorbed between the two.", "The transition across r²SCAN's least direct gap is weak: its Kane energy 2|p|²/m is 0.01 eV, as a mean over polarisations (0.02 across c and 0.00 along c). Several states lie at each end, and the Kane energy is summed over those at one end. The first transition at that point whose mean Kane energy is 1 eV or more lies 2.35 eV higher. But absorption is strong just above that gap, so the transition across the least direct gap doesn't describe the edge.", "The polarisations' onsets lie close together: their spread, from where one reaches 1 per μm to where all do, is 0.04 eV.", "Up to 10 eV, the mean ε₂, smoothed by 0.1 eV, has peaks of 14 at 3.6 eV, 1.3 at 5.3 eV and 2.0 at 6.6 eV.", "The mean index rises by 0.1535 from 656 to 486 nm, for an Abbe number of 8.2, which doesn't count, since with phonons the crystal would absorb some of that light across its indirect gap.", "Sunlight (AM1.5G) offers 5.7 mA/cm² above the band gap of 2.54 eV, of which a film 500 nm thick on a mirror, with no reflection at its front, absorbs 0.5 by direct transitions. With only the radiative loss of a perfect absorber with that gap, a film's efficiency would be 1.0%. With so indirect a gap a real film also absorbs with a phonon's help, as silicon does, and could be far more efficient. That is as uncertain as the absorption near the edge.", "The shift exceeds the gap that it corrects, so the strength of the absorption near the edge is uncertain. Where that absorption is strong, the index is uncertain too, even at long wavelengths. In a magnet one shift for all transitions is crude, and those within an ion's own shell, which colour many such crystals, are missing.", "The remaining notes are on the crystal's structure and ground state.", "Without a U, the gap in r²SCAN of a compound with moments on an open d shell can be several times too narrow."]}, "run_times": {"this_property": ["HSE06 single point with band energies (22 atoms, 20 k-points, bands at 5 k-points, spin-polarised): 1.8 min on 16 vCPUs (Intel Xeon).", "r²SCAN single point with independent-particle optics (22 atoms, 128 k-points, 32-point k-mesh for the optics, 207 bands, k·p interpolation between the k-points, spin-polarised): 63 s on 16 vCPUs (AMD EPYC).", "r²SCAN single point with independent-particle optics (22 atoms, 128 k-points, 1 k-point for the optics, 59 empty bands, spin-polarised): 93 s on 16 vCPUs (Intel Xeon).", "Together these used 71 vCPU-minutes."]}}